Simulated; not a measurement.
{"case": "Ga in place of Si at the interface of Er₃Si₅(0001) on Si(111)", "method": "The results below are calculated by density functional theory, and not measured. Each follows the name of its functional. The learned potential PET-MAD relaxed 222 starting structures. From its lowest and displacements of the best, r²SCAN in our DFT code (PAW, 500 eV, Gaussian smearing of 0.1 eV) relaxed 25 to 0.02 eV/Å on a shifted 3×2 k-mesh, and gave the listed sites' values on 6×4. The slab has a dipole correction. Its two ends are held, at the distance that PET-MAD's relaxation or else the clean cell gave, unless r²SCAN's stress across it was over 0.3 GPa and so reset that. HSE06, also in our DFT code, ran on the whole cell at r²SCAN's structures. Its value is its difference from r²SCAN on 2×1, added to r²SCAN's. Band edges are the bulk crystal's in the same functional, placed in the cell by the potential at its atoms. For the lower density, only each region's lowest site, and any undistorted rival of a distorted one, were relaxed again by r²SCAN in a wider cell, with spin where they had it and values on 3×3. The meshes leave a change of under about 0.03 eV between the densities unresolved. Er is trivalent, with its 4f shell in the core, and PET-MAD was given Y in its place. A site has spin only where a moment is given. Nothing has spin–orbit coupling.", "check_against_measurements": "This method failed its check against measurements: r²SCAN missed 14 segregation and partition energies at silicides and germanides by 0.46 eV (root mean square), against 0.28 eV for guessing zero, though nearly all of those rest on one study each and about half weren't at equilibrium. Its shifts at the lowest site missed 22 measured changes in the effective barrier, mostly at unknown densities of dopant, by 0.26 eV, against 0.29 eV for guessing no change, and had the right sign for only 11 of the 15 that were 0.1 eV or more. No measurement tested the segregation energy from the semiconductor's interior, which site is lowest, the barriers themselves, or any value in HSE06 or at the lower density.", "numerical_checks": "In 24 cases at contacts, r²SCAN single points in VASP came within 0.08 eV of our DFT code's for one segregation energy each and any shift, and a finer k-mesh moved those by up to 0.04 eV. A longer search found no lower site for that energy but for a form of Se in Si that only a dense sheet can take. A slab thinner by a fifth moved four dopants' energies at one contact by up to 0.07 eV from the semiconductor's interior and 0.13 eV from the metal's.", "limits": "This is one ordered interface at 0 K, with one dopant atom in each cell. It has no steps, dislocations, vacancies, clusters or second phases, which can dominate a real sample, and nothing tests whether so much of the dopant would dissolve.", "interface": "Calculated figures here are r²SCAN's, unless another method is named. Er₃Si₅ (AlB₂ type with ordered vacancies, space group P-62m, with a = 6.52 and c = 4.12 Å before straining) is laid with its (0001) face on Si(111), and its [−1 0 1 0] direction along the semiconductor's [1 0 −1]. The semiconductor has r²SCAN's own lattice, and the contact is strained to fit it, by +2.2% both along that direction and across it. This orientation was picked because it fits a small cell, and needn't be the one in which a real film grows. The Si ends in a plane of 6 Si. The next plane has 6 Er, and the one over it 10 Si. The bonds from the semiconductor to the contact, up to 1.2 times the sum of the covalent radii, are 24 Si–Er of 2.98 to 3.06 Å. The slab has 29 Å of the semiconductor under 14 Å of the contact. The contact's far face is held on the strained crystal's sites, and is bare. Hydrogen closes every bond of the semiconductor's far face. The learned potential PET-MAD searched over where each crystal ends and how the two lie, with single atoms of Er and Si added or removed, and r²SCAN relaxed 4 of its lowest structures. The lowest of those was taken. Short anneals with that potential then found no lower arrangement of the same atoms. Er has its 4f shell in the core, and in that search the learned potential treated it as yttrium. The search may have missed a lower structure, and kept only abrupt ones, so any mixing or further reaction of the two crystals is left out. The structure wasn't compared with a measured one.", "definitions": "The segregation energy is that of the cell with Ga on the lowest site found at the interface, less that with it on the lowest found in one side's interior, both in place of Si. It is negative where the dopant prefers the interface, which reaches from about 4.5 Å under the boundary to 4.0 Å over it. The boundary is the height at which Si, below, meets Er₃Si₅. The energies in sites count from that lowest site at the interface. Every cell is neutral and has one dopant, so in an interior too the dopants form a sheet. Its carriers can pass to the other side, 1 to 2 nm away, so that reference isn't a bulk crystal's at a set Fermi level. The shift is the doped cell's barrier for electrons less the clean cell's, from the electrostatic potential at the deep atoms of each side, so that it includes any band bending in the first 1 to 2 nm. The barrier for holes changes by as much the other way. A barrier lies between the Fermi level and a band edge of bulk Si, and is negative where the Fermi level is in that band. Ga was also tried in place of Er or as an interstitial, with DFT only where the potential put that near the lowest. Sites that replace different atoms are compared at the chemical potentials that the crystals Si and Er₃Si₅ set.", "warnings": ["HSE06 had a coarse k-mesh here, on which other contacts' shifts were up to about 0.1 eV off.", "Some of these results are doubtful; see the notes after them."], "dopant_density_in_1e14_per_cm2": 1.3, "segregation_energy_eV": {"from the interior of Si": {"r2SCAN": -0.84, "HSE06": -1.02}, "from the interior of Er₃Si₅": {"r2SCAN": 0.08, "HSE06": 0.11}}, "electron_barrier_shift_eV": {"r2SCAN": 0.21, "HSE06": 0.24}, "lowest_site_at_the_interface": {"relaxed_in": "r2SCAN", "place": "the second atomic layer of Si", "sort": "in place of Si", "height_over_the_boundary_A": -2.0, "neighbours": "4 Si at 2.36 to 2.47 Å and 1 Er at 2.94 Å", "replaces_atom": 105}, "partition_energy_eV": {"inside Er₃Si₅ less inside Si": {"r2SCAN": -0.92, "HSE06": -1.12}}, "barriers_eV": {"r2SCAN": {"clean": {"for electrons": 0.1, "for holes": 0.68}, "doped": {"for electrons": 0.31, "for holes": 0.47}}, "HSE06": {"clean": {"for electrons": 0.18, "for holes": 0.97}, "doped": {"for electrons": 0.42, "for holes": 0.73}}}, "at_a_lower_density_in_r2SCAN": {"dopant_density_in_1e14_per_cm2": 0.65, "segregation_energy_eV": {"from the interior of Si": -0.74, "from the interior of Er₃Si₅": 0.04}, "electron_barrier_shift_eV": 0.1, "neighbours_at_the_interface": "4 Si at 2.36 to 2.47 Å and 1 Er at 2.93 Å"}, "sites": [{"relaxed_in": "r2SCAN", "place": "the interior of Si", "sort": "in place of Si", "height_over_the_boundary_A": -14.5, "neighbours": "4 Si at 2.38 to 2.39 Å", "replaces_atom": 52, "counts_as_the_interface": false, "energy_eV": {"r2SCAN": 0.84, "HSE06": 1.02}, "raises_the_upper_ends_levels_against_the_lowers_by_eV": {"r2SCAN": -0.73}}, {"relaxed_in": "r2SCAN", "place": "the sixth atomic layer of Si", "sort": "in place of Si", "height_over_the_boundary_A": -8.2, "neighbours": "4 Si at 2.37 to 2.39 Å", "replaces_atom": 56, "counts_as_the_interface": false, "energy_eV": {"r2SCAN": 0.67}, "raises_the_upper_ends_levels_against_the_lowers_by_eV": {"r2SCAN": -0.67}}, {"relaxed_in": "r2SCAN", "place": "the third atomic layer of Si", "sort": "in place of Si", "height_over_the_boundary_A": -4.3, "neighbours": "4 Si at 2.37 to 2.39 Å", "replaces_atom": 104, "counts_as_the_interface": true, "energy_eV": {"r2SCAN": 0.37, "HSE06": 0.4}, "electron_barrier_shift_eV": {"r2SCAN": 0.51, "HSE06": 0.57}}, {"relaxed_in": "r2SCAN", "place": "the second atomic layer of Si", "sort": "in place of Si", "height_over_the_boundary_A": -2.0, "neighbours": "4 Si at 2.36 to 2.47 Å and 1 Er at 2.94 Å", "replaces_atom": 105, "counts_as_the_interface": true, "energy_eV": {"r2SCAN": 0.0, "HSE06": 0.0}, "electron_barrier_shift_eV": {"r2SCAN": 0.21, "HSE06": 0.24}}, {"relaxed_in": "r2SCAN", "place": "the first atomic layer of Si", "sort": "in place of Si", "height_over_the_boundary_A": -1.0, "neighbours": "3 Si at 2.43 to 2.45 Å and 3 Er at 2.97 to 3.03 Å", "replaces_atom": 106, "counts_as_the_interface": true, "energy_eV": {"r2SCAN": 0.19}, "electron_barrier_shift_eV": {"r2SCAN": 0.14}}, {"relaxed_in": "r2SCAN", "place": "the second atomic layer of Er₃Si₅", "sort": "in place of Si", "height_over_the_boundary_A": 2.9, "neighbours": "3 Si at 2.44 Å and 6 Er at 2.92 to 3.04 Å", "replaces_atom": 133, "counts_as_the_interface": true, "energy_eV": {"r2SCAN": 0.09}, "electron_barrier_shift_eV": {"r2SCAN": 0.0}}, {"relaxed_in": "r2SCAN", "place": "the second atomic layer of Er₃Si₅", "sort": "in place of Si", "height_over_the_boundary_A": 3.0, "neighbours": "4 Si at 2.51 to 3.08 Å and 6 Er at 2.92 to 3.37 Å", "replaces_atom": 130, "counts_as_the_interface": true, "energy_eV": {"r2SCAN": 0.07, "HSE06": 0.04}, "electron_barrier_shift_eV": {"r2SCAN": -0.02, "HSE06": -0.02}}, {"relaxed_in": "r2SCAN", "place": "the interface", "sort": "as an interstitial", "height_over_the_boundary_A": 3.0, "neighbours": "4 Si at 2.44 to 2.99 Å and 6 Er at 2.89 to 3.34 Å", "largest_move_of_another_atom_A": 1.9, "counts_as_the_interface": true, "energy_eV": {"r2SCAN": 0.34}, "electron_barrier_shift_eV": {"r2SCAN": -0.07}}, {"relaxed_in": "r2SCAN", "place": "the interior of Er₃Si₅", "sort": "in place of Si", "height_over_the_boundary_A": 7.1, "neighbours": "3 Si at 2.42 Å and 6 Er at 2.98 to 2.99 Å", "replaces_atom": 152, "counts_as_the_interface": false, "energy_eV": {"r2SCAN": -0.03}}, {"relaxed_in": "r2SCAN", "place": "the interior of Er₃Si₅", "sort": "in place of Si", "height_over_the_boundary_A": 7.1, "neighbours": "4 Si at 2.48 to 3.12 Å and 6 Er at 2.97 to 3.28 Å", "replaces_atom": 149, "counts_as_the_interface": false, "energy_eV": {"r2SCAN": -0.08, "HSE06": -0.11}}], "change_in_an_electrons_potential_energy": {"about": "In r²SCAN, with the dopant on that lowest site: the median over the other atoms in slices of 4 Å, against the deep atoms of Si.", "height_over_the_boundary_A": [-30, -27, -23, -18, -14, -10, -6, -1, 2, 6, 10, 14], "eV": [0.0, 0.0, 0.0, 0.0, 0.0, 0.01, 0.0, 0.0, -0.21, -0.22, -0.21, -0.2]}, "structures": {"about": "Cartesian positions in Å, both relaxed in r²SCAN. The doped one has the lowest site at the interface, and began from PET-MAD's relaxed structure. Atoms count from 1.", "cell": [[0.0, 6.6678, 0.0], [-11.5489, 0.0, 0.0], [0.0, 0.0, 59.832]], "boundary_z": 38.17, "held_atoms": [1, 2, 8, 9, 15, 16, 22, 23, 29, 30, 36, 37, 43, 44, 45, 46, 47, 48, 162, 163, 164, 165, 166, 167, 168, 169, 183, 184, 185, 186, 187, 188, 189, 190], "clean": ["Si -1.924 3.334 7.995", "Si 0.001 4.446 8.755", "Si 0.000 4.446 11.109", "Si -9.624 5.557 11.896", "Si -9.624 5.557 14.252", "Si -7.699 0.000 15.038", "Si -7.699 0.000 17.395", "Si -3.849 0.000 7.995", "Si -1.924 1.112 8.755", "Si -1.924 1.112 11.109", "Si 0.000 2.223 11.896", "Si 0.000 2.223 14.252", "Si -9.624 3.334 15.038", "Si -9.624 3.333 17.395", "Si -9.623 3.334 7.995", "Si -7.699 4.446 8.755", "Si -7.699 4.446 11.109", "Si -5.774 5.557 11.896", "Si -5.774 5.557 14.252", "Si -3.849 0.000 15.038", "Si -3.849 0.000 17.395", "Si 0.001 0.000 7.995", "Si -9.623 1.112 8.755", "Si -9.624 1.112 11.109", "Si -7.699 2.223 11.896", "Si -7.699 2.223 14.252", "Si -5.774 3.334 15.038", "Si -5.774 3.333 17.395", "Si -5.774 3.334 7.995", "Si -3.849 4.446 8.755", "Si -3.849 4.446 11.109", "Si -1.924 5.557 11.896", "Si -1.924 5.557 14.252", "Si 0.000 0.000 15.038", "Si 0.000 0.000 17.395", "Si -7.699 0.000 7.995", "Si -5.774 1.112 8.755", "Si -5.774 1.112 11.109", "Si -3.849 2.223 11.896", "Si -3.849 2.223 14.252", "Si -1.925 3.334 15.038", "Si -1.925 3.333 17.395", "H -1.925 3.335 6.500", "H -3.849 0.000 6.500", "H -9.623 3.334 6.500", "H 0.000 0.001 6.500", "H -5.774 3.334 6.500", "H -7.699 0.000 6.500", "Si -5.774 1.110 18.181", "Si -5.774 1.111 20.538", "Si -3.850 2.221 21.324", "Si -3.850 2.221 23.681", "Si -1.925 3.332 24.467", "Si -1.925 3.333 26.825", "Si 0.000 4.443 27.610", "Si 0.000 4.443 29.968", "Si -9.625 5.554 30.754", "Si -7.699 4.444 18.181", "Si -7.699 4.444 20.538", "Si -5.774 5.555 21.324", "Si -5.775 5.555 23.681", "Si -3.850 -0.002 24.467", "Si -3.850 -0.002 26.825", "Si -1.925 1.110 27.611", "Si -1.925 1.110 29.968", "Si 0.000 2.220 30.754", "Si -1.925 1.111 18.181", "Si -1.925 1.111 20.538", "Si 0.000 2.221 21.324", "Si 0.000 2.221 23.682", "Si -9.624 3.332 24.467", "Si -9.624 3.332 26.825", "Si -7.700 4.444 27.610", "Si -7.700 4.444 29.968", "Si -5.775 5.554 30.754", "Si -3.850 4.444 18.181", "Si -3.850 4.444 20.538", "Si -1.925 5.555 21.324", "Si -1.925 5.555 23.681", "Si 0.000 -0.002 24.467", "Si 0.000 -0.002 26.825", "Si -9.624 1.109 27.611", "Si -9.624 1.109 29.968", "Si -7.700 2.221 30.752", "Si -9.624 1.110 18.181", "Si -9.624 1.111 20.538", "Si -7.699 2.221 21.324", "Si -7.699 2.221 23.681", "Si -5.775 3.332 24.467", "Si -5.775 3.332 26.825", "Si -3.850 4.443 27.610", "Si -3.850 4.443 29.968", "Si -1.925 5.554 30.752", "Si 0.000 4.444 18.181", "Si 0.000 4.444 20.538", "Si -9.624 5.555 21.324", "Si -9.624 5.555 23.682", "Si -7.699 -0.001 24.467", "Si -7.699 -0.001 26.825", "Si -5.775 1.109 27.611", "Si -5.775 1.109 29.968", "Si -3.850 2.220 30.754", "Si -9.625 5.554 33.113", "Si -7.700 -0.002 33.888", "Si -7.700 0.003 36.228", "Si -5.781 1.114 37.136", "Si 0.000 2.220 33.113", "Si -9.624 3.330 33.888", "Si -9.623 3.334 36.231", "Si -7.700 4.441 37.131", "Si -5.775 5.554 33.113", "Si -3.849 6.664 33.888", "Si -3.849 6.668 36.231", "Si -1.926 1.107 37.131", "Si -7.700 2.220 33.110", "Si -5.776 3.330 33.888", "Si -5.777 3.334 36.231", "Si -3.844 4.448 37.136", "Si -1.925 5.554 33.110", "Si -0.002 6.664 33.888", "Si -0.002 6.668 36.231", "Si -9.619 1.114 37.136", "Si -3.850 2.220 33.113", "Si -1.925 3.332 33.888", "Si -1.926 3.336 36.228", "Si -0.007 4.448 37.136", "Er -11.511 0.023 39.209", "Er -3.890 0.024 39.209", "Er -1.926 3.289 39.208", "Si -9.347 1.273 41.216", "Si -6.054 1.273 41.216", "Si -1.926 0.789 41.214", "Si -3.851 2.220 41.129", "Si -0.001 2.220 41.129", "Er -11.434 0.065 43.206", "Er -3.966 0.065 43.206", "Er -1.926 3.200 43.209", "Er -5.736 3.358 39.209", "Er -9.664 3.357 39.209", "Er -7.700 6.623 39.208", "Si -3.572 4.607 41.216", "Si -0.280 4.607 41.216", "Si -7.700 4.123 41.214", "Si -9.625 5.554 41.129", "Si -5.775 5.554 41.129", "Er -5.660 3.399 43.206", "Er -9.741 3.399 43.206", "Er -7.700 6.534 43.209", "Si -9.352 1.268 45.236", "Si -6.048 1.268 45.236", "Si -1.926 0.802 45.242", "Si -3.853 2.220 45.224", "Si 0.001 2.220 45.224", "Er -11.441 0.059 47.251", "Er -3.960 0.059 47.251", "Er -1.926 3.209 47.247", "Si -9.345 1.273 49.281", "Si -6.056 1.273 49.281", "Si -1.926 0.784 49.284", "Si -3.853 2.217 49.299", "Si 0.000 2.217 49.299", "Er -11.448 0.056 51.309", "Er -3.954 0.056 51.309", "Er -1.926 3.212 51.309", "Si -9.344 1.270 53.332", "Si -6.057 1.270 53.332", "Si -1.926 0.783 53.332", "Si -3.851 2.219 53.332", "Si -0.002 2.219 53.332", "Si -3.578 4.602 45.236", "Si -0.274 4.602 45.236", "Si -7.701 4.136 45.242", "Si -9.627 5.554 45.224", "Si -5.773 5.553 45.224", "Er -5.667 3.393 47.251", "Er -9.734 3.393 47.251", "Er -7.701 6.543 47.247", "Si -3.571 4.607 49.281", "Si -0.282 4.607 49.281", "Si -7.701 4.118 49.284", "Si -9.627 5.551 49.299", "Si -5.774 5.551 49.299", "Er -5.673 3.390 51.309", "Er -9.728 3.390 51.309", "Er -7.701 6.546 51.309", "Si -3.570 4.604 53.332", "Si -0.283 4.604 53.332", "Si -7.701 4.117 53.332", "Si -9.626 5.553 53.332", "Si -5.776 5.553 53.332"], "doped": ["Si -1.924 3.334 7.963", "Si 0.001 4.446 8.723", "Si 0.000 4.446 11.078", "Si -9.624 5.557 11.865", "Si -9.624 5.557 14.223", "Si -7.699 0.000 15.009", "Si -7.699 0.000 17.367", "Si -3.849 0.000 7.963", "Si -1.924 1.112 8.722", "Si -1.924 1.112 11.078", "Si 0.000 2.223 11.865", "Si 0.000 2.223 14.223", "Si -9.624 3.334 15.009", "Si -9.624 3.334 17.367", "Si -9.623 3.334 7.963", "Si -7.699 4.446 8.723", "Si -7.699 4.446 11.078", "Si -5.774 5.557 11.865", "Si -5.774 5.556 14.223", "Si -3.849 0.000 15.009", "Si -3.850 0.000 17.367", "Si 0.001 0.000 7.963", "Si -9.623 1.112 8.722", "Si -9.624 1.112 11.078", "Si -7.699 2.223 11.865", "Si -7.699 2.223 14.223", "Si -5.774 3.334 15.009", "Si -5.774 3.334 17.367", "Si -5.774 3.334 7.963", "Si -3.849 4.446 8.723", "Si -3.849 4.446 11.078", "Si -1.924 5.557 11.865", "Si -1.925 5.557 14.223", "Si 0.000 0.000 15.009", "Si 0.000 0.000 17.367", "Si -7.699 0.000 7.963", "Si -5.774 1.112 8.723", "Si -5.774 1.112 11.078", "Si -3.849 2.223 11.865", "Si -3.849 2.223 14.223", "Si -1.924 3.334 15.009", "Si -1.925 3.334 17.367", "H -1.924 3.335 6.468", "H -3.849 0.000 6.468", "H -9.623 3.334 6.468", "H 0.000 0.001 6.468", "H -5.774 3.334 6.468", "H -7.699 0.000 6.468", "Si -5.775 1.110 18.153", "Si -5.775 1.110 20.511", "Si -3.850 2.221 21.297", "Si -3.851 2.220 23.655", "Si -1.925 3.330 24.440", "Si -1.925 3.329 26.796", "Si -0.004 4.440 27.584", "Si -0.004 4.439 29.941", "Si -9.632 5.548 30.727", "Si -7.699 4.445 18.154", "Si -7.699 4.445 20.512", "Si -5.775 5.555 21.299", "Si -5.775 5.555 23.658", "Si -3.850 -0.002 24.445", "Si -3.850 -0.002 26.803", "Si -1.926 1.109 27.591", "Si -1.926 1.109 29.952", "Si 0.000 2.220 30.737", "Si -1.925 1.110 18.154", "Si -1.925 1.110 20.511", "Si 0.000 2.221 21.297", "Si 0.000 2.220 23.655", "Si -9.625 3.332 24.443", "Si -9.625 3.332 26.801", "Si -7.700 4.446 27.583", "Si -7.700 4.447 29.939", "Si -5.769 5.548 30.727", "Si -3.850 4.444 18.154", "Si -3.850 4.444 20.512", "Si -1.925 5.555 21.299", "Si -1.925 5.555 23.657", "Si -0.001 -0.002 24.445", "Si -0.001 -0.002 26.803", "Si -9.625 1.109 27.591", "Si -9.624 1.108 29.950", "Si -7.700 2.229 30.728", "Si -9.624 1.110 18.153", "Si -9.624 1.110 20.511", "Si -7.700 2.222 21.298", "Si -7.700 2.222 23.655", "Si -5.775 3.332 24.443", "Si -5.775 3.332 26.801", "Si -3.847 4.440 27.584", "Si -3.847 4.440 29.941", "Si -1.925 5.552 30.733", "Si 0.000 4.444 18.154", "Si 0.000 4.444 20.512", "Si -9.624 5.555 21.299", "Si -9.625 5.555 23.658", "Si -7.700 0.000 24.443", "Si -7.700 0.001 26.801", "Si -5.775 1.109 27.591", "Si -5.776 1.108 29.950", "Si -3.852 2.219 30.737", "Si -9.620 5.550 33.083", "Si -7.702 -0.005 33.846", "Ga -7.701 0.000 36.206", "Si -5.729 1.123 37.158", "Si 0.004 2.219 33.100", "Si -9.618 3.330 33.877", "Si -9.626 3.312 36.231", "Si -7.701 4.384 37.157", "Si -5.783 5.550 33.083", "Si -3.858 6.660 33.868", "Si -3.843 6.676 36.218", "Si -1.926 1.107 37.105", "Si -7.701 2.212 33.083", "Si -5.784 3.330 33.877", "Si -5.775 3.312 36.231", "Si -3.848 4.456 37.116", "Si -1.927 5.555 33.095", "Si 0.004 6.660 33.868", "Si -0.009 6.676 36.218", "Si -9.672 1.122 37.158", "Si -3.856 2.219 33.100", "Si -1.926 3.330 33.868", "Si -1.926 3.342 36.215", "Si -0.004 4.455 37.116", "Er -11.507 0.040 39.194", "Er -3.896 0.042 39.193", "Er -1.926 3.261 39.200", "Si -9.347 1.270 41.208", "Si -6.056 1.272 41.208", "Si -1.927 0.793 41.218", "Si -3.851 2.221 41.134", "Si -0.002 2.219 41.134", "Er -11.435 0.064 43.206", "Er -3.967 0.065 43.206", "Er -1.926 3.203 43.209", "Er -5.702 3.361 39.194", "Er -9.699 3.359 39.194", "Er -7.701 6.594 39.142", "Si -3.569 4.608 41.213", "Si -0.282 4.606 41.213", "Si -7.700 4.125 41.214", "Si -9.625 5.555 41.110", "Si -5.776 5.556 41.111", "Er -5.663 3.400 43.204", "Er -9.738 3.398 43.204", "Er -7.701 6.535 43.206", "Si -9.357 1.267 45.234", "Si -6.045 1.268 45.234", "Si -1.927 0.804 45.241", "Si -3.853 2.220 45.221", "Si 0.000 2.219 45.221", "Er -11.441 0.060 47.248", "Er -3.961 0.061 47.248", "Er -1.926 3.208 47.245", "Si -9.346 1.273 49.281", "Si -6.056 1.273 49.281", "Si -1.926 0.785 49.285", "Si -3.853 2.217 49.297", "Si 0.000 2.217 49.297", "Er -11.448 0.056 51.309", "Er -3.954 0.056 51.309", "Er -1.926 3.212 51.309", "Si -9.344 1.270 53.332", "Si -6.057 1.270 53.332", "Si -1.926 0.783 53.332", "Si -3.851 2.219 53.332", "Si -0.001 2.219 53.332", "Si -3.579 4.602 45.235", "Si -0.273 4.600 45.235", "Si -7.700 4.142 45.241", "Si -9.628 5.554 45.218", "Si -5.773 5.555 45.218", "Er -5.666 3.395 47.249", "Er -9.735 3.394 47.249", "Er -7.701 6.543 47.243", "Si -3.572 4.607 49.280", "Si -0.280 4.607 49.280", "Si -7.701 4.116 49.284", "Si -9.627 5.551 49.296", "Si -5.775 5.551 49.296", "Er -5.673 3.390 51.309", "Er -9.728 3.390 51.309", "Er -7.701 6.546 51.309", "Si -3.570 4.604 53.332", "Si -0.283 4.604 53.332", "Si -7.701 4.117 53.332", "Si -9.626 5.553 53.332", "Si -5.776 5.553 53.332"]}, "notes_on_the_results": {"warnings": ["In r²SCAN a site in the second atomic layer of Er₃Si₅ is only 0.07 eV over the interface's lowest and gives a shift of −0.02 eV, so the shift hangs on which is taken.", "In r²SCAN a site in the second atomic layer of Er₃Si₅ is only 0.09 eV over the interface's lowest and gives a shift of +0.00 eV, so the shift hangs on which is taken.", "On some of the other sites r²SCAN's Fermi level reaches a band edge, which limits their shifts.", "In r²SCAN a site about halfway to the interior of Si differs from the like site there by −0.18 eV, so that reference depends on its depth or its neighbours.", "1 of the relaxed structures had rearranged the cell in a way that also lowers the clean one, and was set aside. So the clean structure isn't the lowest of its composition."]}, "run_times": ["r²SCAN relaxation in our DFT code, 28 runs (190 to 191 atoms): 155 to 420 s each on 16 vCPUs (AMD EPYC).", "search of the dopant's sites with the learned potential PET-MAD (190 atoms): 386 s on 16 vCPUs (Intel Xeon).", "r²SCAN single point in our DFT code, 21 runs (2 to 191 atoms): 3 to 1,036 s each on 16 vCPUs (AMD EPYC).", "HSE06 single point in our DFT code, 6 runs (190 atoms): 1,417 to 4,165 s each on 60 vCPUs (Intel Xeon).", "r²SCAN relaxation in our DFT code, 4 runs (380 atoms): 306 to 368 s each on 32 vCPUs (AMD EPYC).", "r²SCAN single point in our DFT code, 4 runs (380 atoms): 301 to 609 s each on 32 vCPUs (AMD EPYC).", "r²SCAN band edges of a bulk crystal in our DFT code, 2 runs (2 atoms): 5 s each on 16 vCPUs (AMD EPYC).", "HSE06 band edges of a bulk crystal in our DFT code (2 atoms): 7 s on 16 vCPUs (AMD EPYC)."]}